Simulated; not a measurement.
{"formula": "RbMn(SO4)2", "space_group": "C2/m", "property": "magnetic ordering temperature, exchange couplings and magnons", "method": {"name": "r²SCAN+U (U = 1.7 eV on Mn) fit to collinear orders' energies, with a classical Monte Carlo", "program": "The DFT code and UppASD 6.0.2", "known_error": "On oxides and fluorides with a U it was mostly too low, and came within a quarter of the measured ordering temperature for 7 of 9 in our first test but only 1 of 11 in a second, where it gave 0.1 to 2 times the measured one, and it was far too high for a ferromagnetic iodide."}, "notes": ["These values belong to the calculated collinear order, which may well not be the real one, and another order would have others.", "The couplings are from the energies of collinear orders, with the relaxed crystal held. 10 runs were made, in cells of up to 24 atoms. The k-meshes have 24 to 36 points.", "The model leaves out anisotropy, which can hold a collinear order against a small gain.", "The Curie–Weiss temperature is much rougher than an ordering temperature, and can have the wrong sign where couplings compete.", "A coupling's neighbours are the number of such pairs that an atom of its first site has, on average.", "With the same couplings, quantum spins S would have mean-field and Curie–Weiss temperatures (S + 1)/S times as large as these classical ones.", "With a U the couplings and magnons may still be too strong. Classical spins order too low, which can hide that in the temperature.", "The remaining notes are on the crystal's structure and ground state.", "In our tests on oxides, the gap in r²SCAN with a U missed measured ones by 0.5 eV on average, and was about as often too wide as too narrow.", "r²SCAN+U can choose the wrong magnetic order, or give one to a crystal that really has none."], "caution": "Some of these results are doubtful; see the notes after them.", "structure": {"cell": {"a": 8.511, "b": 5.096, "c": 8.173, "beta": 92.54}, "sites": [["Rb", "2a", 0, 0, 0], ["Mn", "2c", 0, 0, 0.5], ["S", "4i", 0.372, 0, 0.6892], ["O", "4i", 0.2481, 0, 0.5616], ["O", "4i", 0.3203, 0, 0.8559], ["O", "8j", 0.0238, 0.2628, 0.3298]], "relaxed_in": "r²SCAN+U (U = 1.7 eV on Mn)", "starting_structure": "a calculated one, made by putting other elements into a structure from the Materials Project or the Crystallography Open Database and relaxing it with the learned potential PET-OMat"}, "values": {"neel_temperature_K": null, "mean_field_temperature_K": null, "curie_weiss_temperature_K": -23, "model_keeps_the_order": false, "magnon_bandwidth_meV": null, "mean_spins_with_what_they_induce_μB": {"Mn": 4.0}, "chief_couplings": [{"pair": "Mn–Mn", "distance_Å": 4.96, "neighbours": 4, "spins": "half opposed", "J_meV": -0.69}, {"pair": "Mn–Mn", "distance_Å": 5.1, "neighbours": 2, "spins": "opposed", "J_meV": -1.6}, {"pair": "Mn–Mn", "distance_Å": 8.17, "neighbours": 2, "spins": "opposed", "J_meV": -0.01}]}, "ground_state": {"method": "r²SCAN+U", "program": "dft", "energy_above_hull_meV_per_atom": 0, "magnetic_order": "antiferromagnetic"}, "notes_on_the_results": {"notes": ["They are fitted to E = −Σ J e·e over pairs of unit vectors, so a positive J favours parallel spins. There are 4 couplings, out to 9.4 Å, which take in those of longer bonds. Of the couplings, 1 is too small to tell from none, and taken as none. The fit has no separate term for 2 bonds within that reach, the shortest at 8.51 Å, so their couplings are either missing or taken in by others. The fit misses the energies by 0.00 meV per spin, where those energies span 4.6 meV per spin.", "All of one atom's couplings add up to: Mn +3.21 meV. In such a sum each counts as positive where it favours this order. In the model, parallel spins lie 4.6 meV per spin above this order, with the structure held.", "Cooled in UppASD, the model ends in a spiral or canted state, 0.15 meV per spin below this order. That gain is 8.5% of the cooled state's energy. In that state the Mn–Mn pairs at 4.96 Å that are parallel in this order have a mean cosine of −0.22, and the Mn–Mn pairs at 4.96 Å that are opposed in this order have a mean cosine of −0.22.", "In a classical Monte Carlo (UppASD) the cooled state orders at 3.2 K, against 13 K in mean field. Since that state isn't the collinear order that was calculated, neither of its temperatures is given as a value. In one direction its order has next to no stiffness, since its layers or chains are hardly coupled or since couplings cancel, and a lone layer or chain of such spins never quite orders. So the Monte Carlo's figure is only an estimate: the temperature at which the order spreads across the finite sample that was simulated, or across one of its layers. Whether and where the real crystal orders would depend on its anisotropy and on quantum fluctuations, which are left out."]}, "run_times": {"this_property": ["r²SCAN+U single point, 4 runs (24 atoms, 36 k-points, spin-polarised): 11 to 14 s each on 16 vCPUs (Intel Xeon), summing to 49 s.", "r²SCAN+U single point, 6 runs (24 atoms, 24 k-points, spin-polarised): 19 to 32 s each on 4 vCPUs (Intel Xeon), summing to 2.5 min.", "UppASD, classical Heisenberg Monte Carlo temperature scan with the model's ground state (2 spins and 8 couplings per cell, supercells of some thousands of spins): 81 s on 16 vCPUs (AMD EPYC).", "Together these used 45 vCPU-minutes."]}}